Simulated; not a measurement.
{"formula": "K2NaIrF6", "space_group": "I4/m", "property": "effective masses", "method": {"name": "r²SCAN without spin–orbit coupling or phonons, as the bare bands' conductivity masses, averaged over each edge's carriers at 300 K", "program": "The DFT code and BoltzTraP2 26.3.1"}, "notes": ["A carrier's mass is the harmonic mean over directions.", "The distance to the next band is the least at one k-point, among the states within 0.1 eV of the edge.", "Spin–orbit coupling on its heavy atoms can change the masses markedly.", "Coordinates of k are in the reciprocal axes of the conventional cell.", "The remaining notes are on the crystal's structure and ground state.", "In our tests on compounds of Rh, Ir, Pd, Pt or Au with oxygen or a halogen, the gap in r²SCAN was typically 30 to 50% narrower than HSE06's, which may itself be too wide.", "With spin–orbit coupling a gap in r²SCAN is usually too narrow, so it needn't be nearer the real one than the gap without."], "caution": "Some of these results are doubtful; see the notes after them.", "values": {"electron_mass_mₑ": 2.3, "electron_masses_by_direction_mₑ": {"in the ab plane": 2.6, "along c": 1.8}, "electron_density_of_states_mass_mₑ": 2.7, "effective_density_of_conduction_states_at_300_K_per_cm3": 1.1e+20, "conduction_bottom_at": "zone-boundary point k = (0, 0, 1)", "distance_to_the_next_conduction_band_eV": 0.34, "hole_mass_mₑ": 14, "hole_masses_by_direction_mₑ": {"in the ab plane": 13, "along c": 14}, "hole_density_of_states_mass_mₑ": 31, "effective_density_of_valence_states_at_300_K_per_cm3": 4.2e+21, "valence_top_at": "zone-boundary point k = (0.5, 0.5, 0.5)", "distance_to_the_next_valence_band_eV": 0.0}, "structure": {"cell": {"a": 5.887, "c": 8.456}, "sites": [["K", "4d", 0, 0.5, 0.25], ["Na", "2a", 0, 0, 0], ["Ir", "2b", 0, 0, 0.5], ["F", "4e", 0, 0, 0.2619], ["F", "8h", 0.2222, 0.3012, 0]], "relaxed_in": "r²SCAN", "starting_structure": "a calculated one from the Open Quantum Materials Database"}, "ground_state": {"method": "r²SCAN", "program": "dft", "energy_above_hull_meV_per_atom": 0, "magnetic_order": "none"}, "notes_on_the_results": {"notes": ["The valence band comes within 0.02 eV of its top at the zone-boundary point k = (0, 0, 1) too."], "on_the_method": {"known_error": "We have no test on bands as narrow as its holes', whose masses depend strongly on the functional, and whose real carriers often hop as small polarons."}}, "run_times": {"this_property": ["r²SCAN single point with band energies, 2 runs (10 atoms, 4×4×4 k-mesh): 10 s (bands at 68 k-points) and 12 s (bands at 52 k-points) on 4 vCPUs (Intel Xeon).", "r²SCAN single point with band energies, 3 runs (10 atoms, 4×4×4 k-mesh): from 4 s to 12 s (both of those: bands at 320 k-points) on 16 vCPUs, summing to 24 s.", "BoltzTraP2, band interpolation and Boltzmann transport (10 atoms, 5 bands, 356 irreducible k-points): 13 s on 4 vCPUs (Intel Xeon).", "Together these used 8.7 vCPU-minutes."]}}